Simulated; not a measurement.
{"formula": "LiH", "space_group": "Fm-3m", "property": "relaxed structure and ground state", "method": {"name": "HSEsol", "program": "dft", "in_general": "The crystal is relaxed with density functional theory in a plane-wave PAW code, using HSEsol, a hybrid of PBEsol with a quarter of exact exchange at short range, with spin. DFT starts from a learned potential's guess (PET-MAD or PET-OMat) where that lies near the starting structure, and from the starting structure too where the guess goes far. A few collinear magnetic orders are tried wherever a moment survives, and the relaxation keeps the starting symmetry unless such an order lowers it. All this is at 0 K, for perfectly ordered crystals, without zero-point energy, spin–orbit coupling, a Hubbard U or long-range dispersion forces. Here r²SCAN relaxes each crystal first and searches its magnetic orders. HSEsol then relaxes it again on a coarser k-mesh, and its energy is corrected to the usual mesh by the change that r²SCAN shows between the two. In HSE06, where we tested it, that leaves an error of about 2 meV per atom in an insulator, and up to 20 in a metal. Where both functionals give a crystal no moments and a gap of over 0.15 eV, and r²SCAN shows that the coarser mesh displaces its structure, that is corrected in the same way.", "caveats": ["HSEsol keeps HSE06's screening length, which HSE06's authors chose partly by its agreement with 13 solids' measured band gaps, and this crystal may have been among them."]}, "structure": {"cell": {"a": 3.971}, "sites": [["Li", "4a", 0, 0, 0], ["H", "4b", 0.5, 0.5, 0.5]], "relaxed_in": "HSEsol", "starting_structure": "a measured one, of the deuterated compound, from the Crystallography Open Database", "before_relaxation": {"space_group": "Fm-3m", "cell": {"a": 4.074}, "sites": [["Li", "4a", 0, 0, 0], ["H", "4b", 0.5, 0.5, 0.5]]}}, "values": {"volume_Å3_per_atom": 7.83, "density_g_per_cm3": 0.84, "formation_energy_eV_per_atom": -0.481, "band_gap_eV": 3.79, "least_direct_gap_eV": 3.79, "magnetic_order": "none"}, "measured": ["Measured at an unlisted temperature: a = 4.074 Å (Wu et al., Acta Crystallographica B, 2007; COD 2102764). That crystal had deuterium in place of hydrogen. The relaxed volume is 7.4% smaller."], "notes_on_the_results": {"notes": ["Relaxed LiH: space group Fm-3m, 2 atoms in the primitive cell, 7.83 Å³ per atom, 0.84 g/cm³", "Neighbours: Li has 6 H at 1.99 Å [LiH₆ octahedron]. H has 6 Li at 1.99 Å. The shortest Li–Li distance is 2.81 Å.", "Formation energy: −0.481 eV per atom, from bcc Li (space group Im-3m) and H₂ molecules.", "Magnetism: no moments.", "r²SCAN had relaxed the crystal to 8.04 Å³ per atom.", "Band gap (HSEsol): 3.79 eV, direct, at X. On this structure r²SCAN's gap is 3.61 eV, and direct."]}, "run_times": {"this_calculation": ["r²SCAN single point, 4 runs (2 atoms): from 1 s (8×8×8 k-mesh, spin-polarised) to 3 s (13×13×13 k-mesh) on 4 vCPUs (Intel Xeon), summing to 6 s.", "r²SCAN relaxation (2 atoms, 8×8×8 k-mesh, 3 steps): 1 s on 4 vCPUs (Intel Xeon).", "HSEsol relaxation (2 atoms, 6×6×6 k-mesh, 4 steps): 3 s on 16 vCPUs (Intel Xeon).", "r²SCAN single point with band energies, 2 runs (2 atoms, 8×8×8 k-mesh): 1 s (bands at 133 k-points) and 1 s (bands at 12 k-points) on 4 vCPUs (Intel Xeon).", "HSEsol single point with band energies (2 atoms, 7×7×7 k-mesh, bands at 1 k-point): 2 s on 16 vCPUs (Intel Xeon).", "Together these used 1.9 vCPU-minutes."]}}